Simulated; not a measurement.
{"formula": "NaAg2YCl6", "space_group": "R3", "property": "spin–orbit splittings at the band edges", "method": {"name": "r²SCAN with spin–orbit coupling", "program": "dft", "known_error": "In our tests on 11 semiconductors with no atom heavier than tellurium, r²SCAN's split-off energies were typically 5% under the measured ones (in Carrier and Wei, arXiv:cond-mat/0403409), while its gaps are usually too narrow, and its spin splittings have had only one test against measurement (Sakano et al., arXiv:1205.3005)."}, "notes": ["The bands, and so the gap, were made self-consistent with spin–orbit coupling, with no atom moved.", "Coordinates of k are in the reciprocal axes of the conventional cell.", "The remaining notes are on the crystal's structure and ground state.", "r²SCAN+rVV10 puts Cu's and Ag's filled d levels too high, so such a compound's gap is typically 1 to 2 eV too narrow, and can close."], "values": {"r²SCAN_gap_without_the_coupling_eV": 3.39, "r²SCAN_gap_with_the_coupling_eV": 3.34, "valence_top_at": "near k = (0, 0, 0.13)", "conduction_bottom_at": "Γ", "valence_spin_splitting_meV": 12, "valence_spin_splitting_coefficient_α_eV_Å": 0.15, "conduction_spin_splitting_meV": 0, "conduction_spin_splitting_coefficient_α_eV_Å": "under 0.05"}, "structure": {"cell": {"a": 6.804, "c": 18.484}, "sites": [["Na", "3a", 0, 0, 0], ["Ag", "3a", 0, 0, 0.1971], ["Ag", "3a", 0, 0, 0.7015], ["Y", "3a", 0, 0, 0.5044], ["Cl", "9b", 0.0035, 0.696, 0.5933], ["Cl", "9b", 0.005, 0.3568, 0.7615]], "relaxed_in": "r²SCAN+rVV10", "starting_structure": "a calculated one from the Alexandria database"}, "ground_state": {"method": "r²SCAN+rVV10", "program": "dft", "energy_above_hull_meV_per_atom": 16, "magnetic_order": "none"}, "notes_on_the_results": {"notes": ["Without the coupling, neither edge is a threefold level that lies clear of the other bands, so no split-off energy is given.", "Spins at the valence edge: the band's two branches lie 12 meV apart. The edge lies 0.043 Å⁻¹ from Γ, where time reversal makes them meet, and 1.8 meV higher than the band there. Near Γ they part by 2αk, with a linear coefficient α of 0.15 eV Å along [0 0 1] and 0.06 across it. The spins keep mostly to one axis, along [0 0 1]. Their component along it makes up 100% of their squared length, with each direction of k weighted by its splitting squared. But the spin–orbit field that splits the branches keeps less to one axis than the spins do, since they follow it more fully along some axes than along others. The field's share, which is the largest α² over the sum of α² along α's three principal axes, is 73%, and counts as the overall share. Rashba's pattern makes up 0% of the spins' squared length, with the same weights.", "Spins at the conduction edge: the band's two branches lie within 1 meV of each other. Near Γ they have no splitting that is linear in k, or one with a coefficient under 0.05 eV Å. The fit gives about 0.006, which is too small to be resolved here."]}, "run_times": {"this_property": ["r²SCAN single point, 2 runs (10 atoms): 8 s (50 k-points) and 12 s (196 k-points) on 4 vCPUs (AMD EPYC).", "r²SCAN single point with band energies, 2 runs (10 atoms, 50 k-points): 7 s (bands at 10 k-points) and 12 s (bands at 41 k-points) on 4 vCPUs (AMD EPYC).", "r²SCAN+SOC single point with band energies (10 atoms, 50 k-points, with a search for the band edges over many further k-points): 28 s on 16 vCPUs (Intel Xeon).", "Together these used 10 vCPU-minutes."]}}